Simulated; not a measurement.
{"formula": "LuCoC2", "space_group": "Amm2", "property": "formation and cohesive energy", "units": {"formation energy": "eV per atom", "cohesive energy": "eV per atom"}, "notes": ["These energies are for 0 K, without zero-point motion, and without spin–orbit coupling unless their method names it.", "The starting structure is a calculated one from the Materials Project, with 4 atoms in the primitive cell.", "Each ground state has the lowest of a few collinear magnetic orders, which needn't be the real crystal's.", "A method without structure_from relaxed the crystal itself. Its time sums all of its runs on this crystal, with any search of magnetic orders. A method with structure_from starts from that ground state, whose runs its time leaves out, and so does one with relaxed_again_from, which then relaxes the crystal by its own method. Runs on elements and free atoms, which many crystals share, are mostly left out too. Machines differ, so like runs' times can differ severalfold. K-points are counted before symmetry."], "calculated": {"the local density approximation": [{"method": "LDA", "program": "our DFT code", "notes": ["Its PAW files were made for PBE, and in tests two programs' LDA formation energies typically differed by 0.01 eV per atom, and by 0.02 in oxides."], "values": {"formation energy": -0.445}, "magnetic_order": "none", "vCPU_hours": 0.21, "longest_run": "Our DFT code, LDA single point (8 atoms, 384 k-points, spin-polarised, light settings): 24 s on 4 vCPUs (Intel Xeon)"}], "GGAs": [{"method": "BLYP", "program": "our DFT code", "values": {"formation energy": -0.312}, "magnetic_order": "none", "vCPU_hours": 0.19, "longest_run": "Our DFT code, BLYP relaxation (4 atoms, 4,500 k-points, 5 steps): 16 s on 16 vCPUs (AMD EPYC)"}, {"method": "PBE", "program": "our DFT code", "values": {"formation energy": -0.325}, "magnetic_order": "none", "vCPU_hours": 0.35, "longest_run": "Our DFT code, PBE relaxation (4 atoms, 4,500 k-points, 5 steps): 47 s on 16 vCPUs (Intel Xeon)"}, {"method": "PBEsol", "program": "our DFT code", "values": {"formation energy": -0.4}, "magnetic_order": "none", "vCPU_hours": 0.19, "longest_run": "Our DFT code, PBEsol relaxation (4 atoms, 4,950 k-points, 5 steps): 14 s on 16 vCPUs (Intel Xeon)"}, {"method": "revPBE", "program": "our DFT code", "values": {"formation energy": -0.285}, "magnetic_order": "none", "vCPU_hours": 0.19, "longest_run": "Our DFT code, revPBE relaxation (4 atoms, 4,500 k-points, 5 steps): 16 s on 16 vCPUs (Intel Xeon)"}, {"method": "RPBE", "program": "our DFT code", "values": {"formation energy": -0.272}, "magnetic_order": "none", "vCPU_hours": 0.21, "longest_run": "Our DFT code, RPBE relaxation (4 atoms, 4,500 k-points, 5 steps): 22 s on 16 vCPUs (AMD EPYC)"}], "GGAs with dispersion forces": [{"method": "BEEF-vdW", "program": "VASP 6.6.1", "values": {"formation energy": -0.284}, "magnetic_order": "none"}, {"method": "optB86b-vdW", "program": "VASP 6.6.1", "values": {"formation energy": -0.406}, "magnetic_order": "none"}, {"method": "optB88-vdW", "program": "VASP 6.6.1", "values": {"formation energy": -0.405}, "magnetic_order": "none"}, {"method": "PBE+D3", "program": "our DFT code", "values": {"formation energy": -0.364}, "magnetic_order": "none", "vCPU_hours": 0.25, "longest_run": "Our DFT code, PBE+D3 relaxation (4 atoms, 4,500 k-points, 5 steps): 26 s on 16 vCPUs (AMD EPYC)"}, {"method": "rev-vdW-DF2", "program": "VASP 6.6.1", "values": {"formation energy": -0.396}, "magnetic_order": "none"}, {"method": "revPBE+D3", "program": "our DFT code", "values": {"formation energy": -0.361}, "magnetic_order": "none", "vCPU_hours": 0.17, "longest_run": "Our DFT code, revPBE+D3 single point with band energies (4 atoms, 972 k-points, bands at 726 k-points): 15 s on 4 vCPUs (AMD EPYC)"}, {"method": "rVV10", "program": "VASP 6.6.1", "values": {"formation energy": -0.305}, "magnetic_order": "none"}, {"method": "vdW-DF-cx", "program": "VASP 6.6.1", "values": {"formation energy": -0.423}, "magnetic_order": "none"}, {"method": "vdW-DF2", "program": "VASP 6.6.1", "values": {"formation energy": -0.287}, "magnetic_order": "none"}, {"method": "vdW-DF3-opt2", "program": "VASP 6.6.1", "values": {"formation energy": -0.4}, "magnetic_order": "none"}], "meta-GGAs": [{"method": "LAK", "program": "VASP 6.6.1", "values": {"formation energy": -0.167}, "magnetic_order": "antiferromagnetic", "notes_on_the_results": {"notes": ["Its formation energy is from hcp Lu (space group P6_3/mmc, ferromagnetic in LAK, unlike the real metal), ferromagnetic fcc Co (space group Fm-3m; LAK puts this form 66 meV per atom lower than hcp Co) and graphite (space group P6_3/mmc)."]}}, {"method": "OFR2", "program": "VASP 6.6.1", "notes": ["In our tests this functional took one or more elements, which it isn't run on, to energies that seem too low by over 0.1 eV per atom. A compound could do the same."], "values": {"formation energy": -0.438}, "magnetic_order": "none"}, {"method": "r²SCAN", "program": "our DFT code", "values": {"formation energy": -0.37, "cohesive energy": 6.44}, "magnetic_order": "none", "vCPU_hours": 0.24, "longest_run": "Our DFT code, r²SCAN single point with band energies (4 atoms, 972 k-points, bands at 726 k-points): 23 s on 4 vCPUs (AMD EPYC)", "notes_on_the_results": {"notes": ["Its formation energy is from hcp Lu (space group P6_3/mmc, ferromagnetic in r²SCAN, unlike the real metal; the moments lower it by about 25 meV per atom), ferromagnetic fcc Co (space group Fm-3m, lower in r²SCAN than its usual form) and graphite (space group P6_3/mmc)."]}}, {"method": "r²SCAN", "program": "VASP 6.6.1", "values": {"formation energy": -0.358, "cohesive energy": 6.42}, "magnetic_order": "none", "notes_on_the_results": {"notes": ["Its formation energy is from hcp Lu (space group P6_3/mmc, ferromagnetic in r²SCAN, unlike the real metal; the moments lower it by about 25 meV per atom), ferromagnetic fcc Co (space group Fm-3m, lower in r²SCAN than its usual form) and graphite (space group P6_3/mmc)."]}}, {"method": "r²SCAN+D3", "program": "our DFT code", "values": {"formation energy": -0.388}, "magnetic_order": "none", "vCPU_hours": 0.23, "longest_run": "Our DFT code, r²SCAN+D3 relaxation (4 atoms, 4,500 k-points, 5 steps): 19 s on 16 vCPUs (AMD EPYC)", "notes_on_the_results": {"notes": ["Its formation energy is from hcp Lu (space group P6_3/mmc, ferromagnetic in r²SCAN+D3, unlike the real metal; the moments lower it by about 25 meV per atom), ferromagnetic fcc Co (space group Fm-3m; r²SCAN+D3 puts this form 24 meV per atom lower than hcp Co) and graphite (space group P6_3/mmc)."]}}, {"method": "r²SCAN+D4", "program": "our DFT code", "values": {"formation energy": -0.382}, "magnetic_order": "none", "vCPU_hours": 0.21, "longest_run": "Our DFT code, r²SCAN+D4 single point with band energies (4 atoms, 972 k-points, bands at 726 k-points): 16 s on 4 vCPUs (AMD EPYC)", "notes_on_the_results": {"notes": ["Its formation energy is from hcp Lu (space group P6_3/mmc, ferromagnetic in r²SCAN+D4, unlike the real metal; the moments lower it by about 25 meV per atom), ferromagnetic fcc Co (space group Fm-3m; r²SCAN+D4 puts this form 26 meV per atom lower than hcp Co) and graphite (space group P6_3/mmc)."]}}, {"method": "r²SCAN+rVV10", "program": "our DFT code", "values": {"formation energy": -0.397, "cohesive energy": 6.65}, "magnetic_order": "none", "vCPU_hours": 0.3, "longest_run": "Our DFT code, r²SCAN+rVV10 relaxation (4 atoms, 4,500 k-points, 5 steps): 21 s on 16 vCPUs (AMD EPYC)", "notes_on_the_results": {"notes": ["Its formation energy is from hcp Lu (space group P6_3/mmc, ferromagnetic in r²SCAN+rVV10, unlike the real metal; the moments lower it by about 25 meV per atom), ferromagnetic fcc Co (space group Fm-3m, lower in r²SCAN+rVV10 than its usual form) and graphite (space group P6_3/mmc)."]}}], "hybrid functionals": [{"method": "B3LYP", "program": "our DFT code", "values": {"formation energy": -0.237}, "magnetic_order": "none", "vCPU_hours": 5.5, "longest_run": "Our DFT code, B3LYP single point (4 atoms, 9×9×9 k-mesh, spin-polarised): 8.4 min on 16 vCPUs (Intel Xeon)", "notes_on_the_results": {"notes": ["Its formation energy is from hcp Lu (space group P6_3/mmc, ferromagnetic in the lowest state that our search found in B3LYP, unlike the real metal), ferromagnetic fcc Co (space group Fm-3m; B3LYP puts this form 191 meV per atom lower than hcp Co) and graphite (space group P6_3/mmc)."]}}, {"method": "HSE06", "program": "our DFT code", "values": {"formation energy": -0.188}, "magnetic_order": "none", "vCPU_hours": 14, "longest_run": "Our DFT code, HSE06 relaxation (4 atoms, 9×9×9 k-mesh, spin-polarised, 7 steps): 18 min on 16 vCPUs (AMD EPYC)", "notes_on_the_results": {"notes": ["Its formation energy is from hcp Lu (space group P6_3/mmc, ferromagnetic in the lowest state that our search found in HSE06, unlike the real metal; the moments lower it by about 45 meV per atom), ferromagnetic fcc Co (space group Fm-3m; HSE06 puts this form 146 meV per atom lower than hcp Co) and graphite (space group P6_3/mmc)."]}}, {"method": "HSE06+D3", "program": "our DFT code", "values": {"formation energy": -0.254}, "magnetic_order": "none", "vCPU_hours": 4.0, "longest_run": "Our DFT code, HSE06+D3 relaxation (4 atoms, 9×9×9 k-mesh, 7 steps): 6.2 min on 16 vCPUs (Intel Xeon)", "notes_on_the_results": {"notes": ["Its formation energy is from hcp Lu (space group P6_3/mmc, ferromagnetic in the lowest state that our search found in HSE06+D3, unlike the real metal; the moments lower it by about 45 meV per atom), ferromagnetic fcc Co (space group Fm-3m; HSE06+D3 puts this form 180 meV per atom lower than hcp Co) and graphite (space group P6_3/mmc)."]}}, {"method": "HSEsol", "program": "our DFT code", "values": {"formation energy": -0.263}, "magnetic_order": "none", "vCPU_hours": 16, "longest_run": "Our DFT code, HSEsol relaxation (4 atoms, 9×9×9 k-mesh, spin-polarised, 7 steps): 24 min on 16 vCPUs (AMD EPYC)", "notes_on_the_results": {"notes": ["Its formation energy is from hcp Lu (space group P6_3/mmc, ferromagnetic in the lowest state that our search found in HSEsol, unlike the real metal), ferromagnetic fcc Co (space group Fm-3m; HSEsol puts this form 172 meV per atom lower than hcp Co) and graphite (space group P6_3/mmc)."]}}, {"method": "PBE0", "program": "our DFT code", "values": {"formation energy": -0.191}, "magnetic_order": "none", "vCPU_hours": 4.5, "longest_run": "Our DFT code, PBE0 relaxation (4 atoms, 9×9×9 k-mesh, 7 steps): 5.9 min on 16 vCPUs (AMD EPYC)", "notes_on_the_results": {"notes": ["Its formation energy is from hcp Lu (space group P6_3/mmc, ferromagnetic in the lowest state that our search found in PBE0, unlike the real metal), ferromagnetic fcc Co (space group Fm-3m; PBE0 puts this form 130 meV per atom lower than hcp Co) and graphite (space group P6_3/mmc)."]}}, {"method": "r²SCAN0", "program": "our DFT code", "values": {"formation energy": -0.228}, "magnetic_order": "ferromagnetic", "vCPU_hours": 20, "longest_run": "Our DFT code, r²SCAN0 relaxation (4 atoms, 9×9×9 k-mesh, spin-polarised, 6 steps): 34 min on 16 vCPUs (Intel Xeon)", "notes_on_the_results": {"notes": ["Its formation energy is from hcp Lu (space group P6_3/mmc, ferromagnetic in the lowest state that our search found in r²SCAN0, unlike the real metal), hcp Co (space group P6_3/mmc, antiferromagnetic in the lowest state that our search found in r²SCAN0, unlike the real metal) and graphite (space group P6_3/mmc)."]}}, {"method": "r²SCANh", "program": "our DFT code", "values": {"formation energy": -0.295}, "magnetic_order": "none", "vCPU_hours": 14, "longest_run": "Our DFT code, r²SCANh relaxation (4 atoms, 9×9×9 k-mesh, spin-polarised, 9 steps): 19 min on 16 vCPUs (AMD EPYC)", "notes_on_the_results": {"notes": ["Its formation energy is from hcp Lu (space group P6_3/mmc, ferromagnetic in the lowest state that our search found in r²SCANh, unlike the real metal), ferromagnetic fcc Co (space group Fm-3m; r²SCANh puts this form 136 meV per atom lower than hcp Co) and graphite (space group P6_3/mmc)."]}}]}, "without_a_value": [{"methods": ["AM05 in VASP"], "why": "It ran, and gave no value of this that we count. Its report says: Elemental C couldn't be calculated in AM05, so there is no formation energy."}, {"methods": ["PBE+U in our DFT code"], "why": "Our set-up doesn't run it: PBE+U's Hubbard U and elements' energies were fitted to oxides, and don't hold in an alloy."}, {"methods": ["SCAN in VASP"], "why": "Our set-up doesn't run it."}, {"methods": ["revTPSS in VASP"], "why": "Our set-up doesn't run it."}, {"methods": ["MS2 in VASP"], "why": "It gave no result. The electrons settled in another state when the bands were calculated."}]}